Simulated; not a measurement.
{"formula": "CaY4Rh5", "space_group": "P4/mmm", "property": "orbital make-up of the electronic states", "method": {"name": "r²SCAN, with Löwdin's projections of the states", "program": "our DFT code", "known_error": "In our tests on 61 crystals, our DFT code and VASP agreed within 0.05 eV on a centre and 1 point on a share nine times in ten, but another choice of orbitals often changes a share by 10 to 60% of itself, and typically moves a centre by 0.1 eV, or by 0.3 for an early metal's d and 0.7 for a metal's p."}, "notes": ["Our DFT code projects the states on free atoms' orbitals, made orthogonal by Löwdin's method, and our own script averages over energy, so counts and shares are approximate.", "A shell's centre is the mean energy of the middle 80% of its filled states, over all its element's atoms, and its marks are the means around their 10% and 90% points. Its count includes its share of the bonds, so a formally empty shell has one too.", "Energies are from the Fermi level, and states are counted down to −12 eV, or −17 for Y 4d. A shell may have gaps between its marks, so its centre is a mean and needn't be a level. Weight in a distant band can pull a mark far out, and the centre too.", "Densities of states are of both spins, and are converged to about 5%, except beside narrow peaks and in dips. Those at the Fermi level are averaged over about 0.1 eV, so beside a steep edge they take in its tail.", "The rest of the states lies in shells that aren't named, such as most elements' outer s, or in no orbital, as between the atoms. Most metals' empty p shells aren't projected on, so their neighbours' counts and shares take in part of that weight.", "The empty d shell of Ca is projected on for the shares, and not for the counts.", "The d shells of Ca and Y are wide enough to take in part of the neighbours' states, so their weight in the filled states and at the Fermi level can be too high."], "structure": {"cell": {"a": 3.415, "c": 17.083}, "sites": [["Ca", "1a", 0, 0, 0], ["Y", "2g", 0, 0, 0.199], ["Y", "2g", 0, 0, 0.3997], ["Rh", "1d", 0.5, 0.5, 0.5], ["Rh", "2h", 0.5, 0.5, 0.108], ["Rh", "2h", 0.5, 0.5, 0.3017]], "relaxed_in": "r²SCAN", "starting_structure": "a calculated one from the Alexandria database"}, "values": {"filled_shells": {"Y 4d": {"electrons_per_atom": 2.0, "centre_eV": -2.44, "lower_mark_eV": -3.6, "upper_mark_eV": -0.7}, "Rh 4d": {"electrons_per_atom": 8.5, "centre_eV": -2.24, "lower_mark_eV": -3.3, "upper_mark_eV": -1.3}}, "states_at_the_fermi_level_per_eV_per_atom": 0.38, "mean_states_per_eV_per_atom_in_ranges_from_the_fermi_level": {"−1.5 to 0 eV": 0.68, "−0.3 to 0 eV": 0.37, "0 to 0.3 eV": 0.37, "0 to 1.5 eV": 0.52}, "shares_at_the_fermi_level_percent": {"Rh 4d": 41, "Y 4d": 30, "Ca 3d": 5, "the rest": 24}, "states_at_the_fermi_level_per_eV_per_atom_of_its_element": {"Ca 3d": 0.18, "Y 4d": 0.29, "Rh 4d": 0.31}}, "ground_state": {"method": "r²SCAN", "program": "our DFT code", "energy_above_hull_meV_per_atom": 3, "magnetic_order": "none"}, "notes_on_the_results": {"notes": ["Within 1.5 eV of the Fermi level the density of states, per eV and atom and averaged over about 0.1 eV, is highest (2.06) at the lower end of that range. Within 1.5 eV of the Fermi level it is lowest (0.36) at −0.15 eV."]}, "run_times": {"this_property": ["Our DFT code, r²SCAN single point with density of states, 2 runs (10 atoms, 300 k-points, 1,444-point k-mesh for the density of states): 18 to 20 s each on 16 vCPUs (AMD EPYC).", "Of these, the runs added for the analysis of the shells (methods run: r²SCAN) used 4.8 vCPU-minutes.", "Of these, the runs added for the analysis of the Fermi level (methods run: r²SCAN) used 5.3 vCPU-minutes.", "A calculation may also rest on runs that weren't added for it."]}}